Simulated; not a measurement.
{"formula": "Sr2TmTaO6", "space_group": "P2_1/c", "property": "relaxed structure and formation energy", "method": {"name": "r²SCAN", "program": "our DFT code", "known_error": "On compounds of trivalent lanthanides with 4f in the core in our tests, it missed measured volumes by 1.5% and five formation enthalpies by 0.1 eV per atom on average. Its competing phases and elements may have used any of our builds. Put on one zero, their energies agreed within 0.13 meV per atom in nine of ten, but about one magnetic run in fifty ended in another state."}, "notes": ["A learned potential took the relaxation's first steps, and DFT finished it. No distortion of lower symmetry was looked for, except any that an order of spins or orbitals brings, so the crystal may be unstable against one.", "The values with spin–orbit coupling rest on a further run, with no atom moved. All the others leave it out. In our tests on six compounds, our DFT code and VASP differed by 0.01 eV per atom on average in the coupling's effect on the formation energy.", "The hull is built from a list of measured and predicted phases of these elements, in the same method. Most of those were relaxed by a learned potential and then loosely by DFT, which in a few left the potential's cell as it was.", "A label such as O1 counts that element's sites, in the structure's order.", "Tm is calculated as trivalent, with its 4f electrons held in the core, so their moment and levels are left out. Its PAW file is pslibrary's, regenerated with an added f projector that was set by agreement with VASP.", "Holding 4f in the core leaves false steps in formation energy from one lanthanide to the next. In our tests against measurement, and relative to La₂O₃, the sesquioxides in plain r²SCAN are bound too weakly by 0.4 eV for each Pr, 0.25 for Nd and 0.1 for Sm, and too strongly by up to 0.1 for Tb to Er and 0.2 for Tm. Gd's and Lu's, with 4f in the valence, are 0.15 and 0.2 too weak on that scale. The steps are smaller in alloys. The energy above the hull mostly cancels these steps. A frozen 4f shell overstates the lanthanides' contraction. In our r²SCAN tests against measured cells, insulators' volumes were typically 2% too large with Pr or Nd and 1 to 2% too small with Dy to Tm, against 0.5% too large with Y, La or Lu. Tm's empty 4f level may really lie below the conduction band, and narrow the gap.", "The gap in r²SCAN is usually too narrow, unless a real 4f level lies inside it.", "Its values with spin–orbit coupling are our DFT code's without it, plus the changes that VASP finds in r²SCAN, since our DFT code can't add it with our PAW files that hold 4f electrons in the core."], "caution": "Some of these results are doubtful; see the notes after them.", "values": {"formation_energy_eV_per_atom": -3.518, "energy_above_hull_meV_per_atom": 0, "band_gap_eV": 4.45, "gap_is_direct": false, "least_direct_gap_eV": 4.5, "density_g_per_cm3": 7.47, "volume_Å3_per_atom": 13.81, "magnetic_order_without_4f_moments": "none", "formation_energy_with_spin_orbit_eV_per_atom": -3.505, "band_gap_with_spin_orbit_eV": 4.36, "least_direct_gap_with_spin_orbit_eV": 4.39, "dimensions_of_bonding": 3, "is_polar": false, "nearest_neighbours_Å": {"Ta–O": 1.99, "Tm–O": 2.2, "Sr–O": 2.52}, "neighbours": {"Sr": "10 O (8 at 2.52 to 2.90 and 2 at 3.25 to 3.30 Å) [2 more O at 3.45 to 3.47 Å]", "Tm": "6 O at 2.20 Å [TmO₆ octahedron]", "Ta": "6 O (4 at 1.99 and 2 at 2.00 Å) [TaO₆ octahedron]", "O1": "1 Ta at 1.99 Å, 1 Tm at 2.20 Å and 4 Sr (2 at 2.52 to 2.66 and 2 at 3.25 to 3.30 Å)", "O2": "1 Ta at 1.99 Å, 1 Tm at 2.20 Å and 3 Sr (1 at 2.55, 1 at 2.79 and 1 at 2.90 Å)", "O3": "1 Ta at 2.00 Å, 1 Tm at 2.20 Å and 3 Sr (1 at 2.54, 1 at 2.79 and 1 at 2.90 Å)"}, "shortest_distances_of_other_pairs_Å": {"Sr–Tm": 3.41, "Sr–Ta": 3.41}, "lowest_mixture_of_other_formulas": [{"formula": "Sr4Ta2O9", "space_group": "P2_1/c", "share_of_atoms": 0.75, "formation_energy_eV_per_atom": -3.276, "structure_is_from": "Alexandria"}, {"formula": "Tm2O3", "space_group": "Ia-3", "share_of_atoms": 0.25, "formation_energy_eV_per_atom": -4.015, "structure_is_from": "the Materials Project"}], "energy_above_that_mixture_meV_per_atom": -57}, "measured": ["Measured at an unlisted temperature: a = 5.798 Å, b = 5.835 Å, c = 10.047 Å and β = 125.12° (Kanaiwa et al., Materials Research Bulletin 37, 1825, 2002; COD 1531581). The relaxed volume is 0.7% smaller. In the measured cell, the relaxed fractional coordinates put every atom within 0.08 Å of its measured place.", "Measured: volume 13.90 Å³/atom (diffraction)."], "structure": {"cell": {"a": 5.78, "b": 5.832, "c": 10.015, "beta": 125.1}, "sites": [["Sr", "4e", 0.2569, 0.0323, 0.7498], ["Tm", "2a", 0, 0, 0], ["Ta", "2d", 0.5, 0, 0.5], ["O", "4e", 0.188, 0.0195, 0.263], ["O", "4e", 0.2655, 0.7021, 0.0384], ["O", "4e", 0.3409, 0.2262, 0.0409]], "relaxed_in": "r²SCAN", "before_relaxation": {"source": "a measured one from the Crystallography Open Database", "space_group": "P2_1/c", "cell": {"a": 5.798, "b": 5.835, "c": 10.047, "beta": 125.12}, "sites": [["Sr", "4e", 0.2617, 0.0296, 0.7534], ["Tm", "2a", 0, 0, 0], ["Ta", "2d", 0.5, 0, 0.5], ["O", "4e", 0.184, 0.0139, 0.2681], ["O", "4e", 0.2665, 0.702, 0.0338], ["O", "4e", 0.33, 0.2289, 0.0332]]}}, "notes_on_the_results": {"notes": ["Through its 10 O, Sr shares faces with 2 Sr, 2 Tm and 2 Ta, edges with 4 Sr, 2 Tm and 2 Ta, and corners with 8 Sr. Through its 6 O, Tm shares faces with 4 Sr, edges with 4 Sr, and corners with 6 Ta. Through its 6 O, Ta shares faces with 4 Sr, edges with 4 Sr, and corners with 6 Tm.", "The formation energy is relative to fcc Sr (ferromagnetic in r²SCAN, unlike the real metal; the moments lower that metal by about 8 meV per Sr atom), hcp Tm (taken without spin, though weak 5d moments would lower that metal by about 25 meV per atom in r²SCAN with 4f frozen), bcc Ta and O₂ molecules.", "Learned potentials relaxed some other structures of this formula and put them higher, and DFT didn't calculate them, so one may still be lower. The nearest is in space group Fm-3m, and is estimated to lie about 55 meV per atom higher.", "The relaxed crystal is itself among the listed phases, one from the Materials Project, and the Materials Project or the COD lists a sample in its space group.", "No moments survive from a start with parallel spins.", "The band gap is indirect, from a point near k = (0.16, 0, −0.08) to Γ. At their nearest, the two edges' k-points lie 0.19 Å⁻¹ apart. The least direct gap lies at Γ. Here k is in the reciprocal axes of the conventional cell.", "In VASP's r²SCAN, the gap with spin–orbit coupling is 4.35 eV, against 4.45 eV without it."]}, "run_times": {"relaxation_and_ground_state": ["Our DFT code, r²SCAN single point (20 atoms, 36 k-points, spin-polarised): 18 s on 4 vCPUs (AMD EPYC).", "Our DFT code, r²SCAN single point (20 atoms, 150 k-points): 15 s on 16 vCPUs (AMD EPYC).", "Our DFT code, r²SCAN relaxation (20 atoms, 36 k-points, 5 steps): 10 s on 16 vCPUs (AMD EPYC).", "Our DFT code, r²SCAN single point with band energies, 2 runs (20 atoms, 36 k-points): 6 s (bands at 41 k-points) and 16 s (bands at 96 k-points) on 16 vCPUs (AMD EPYC).", "Our DFT code, r²SCAN single point with band energies (20 atoms, 36 k-points, bands at 10 k-points): 15 s on 4 vCPUs (AMD EPYC)."]}}